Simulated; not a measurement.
{"series": "The Al–Ti system: Hall coefficients", "what_changes": "the structure, and the share of Ti where the formulas differ", "about": "These values are gathered from the members' own records, and the series may have further members that aren't given here. A pair of members is compared in the methods that have both. The methods disagree on it if two put it in opposite orders, each by more than any stated margin, and it's otherwise too close to tell if one is within that margin. Signs are counted likewise. A percentage is null where the mean size is within the margin. Agreement between methods doesn't show that they're right.", "quantities": [{"quantity": "the mean weak-field Hall coefficient at 295 K, for equal mean free paths, in 1e-10 m³/C", "methods_and_checks": ["Plane-wave PAW DFT, on perfect crystals at zero pressure, some of which may really be disordered, or stable only at another pressure or temperature. The main method is r²SCAN. Every method takes the main one's 0 K lattice. The transport is semiclassical, and the scattering isn't calculated: all states are assumed to have equal paths. The mean is a third of the Hall tensor's trace, and is negative for electrons. Our Hall coefficients missed their lab check, which was fixed beforehand for equal paths. In 15 nonmagnetic compounds at room temperature, two of them silicides and none an aluminide, the main method's differed from the measured ones by a median 59%, with one sign wrong, and 5 of 14 elements' signs were wrong too. For equal times the compounds' differed by 57%, with no sign wrong. With the phonons' own scattering they differed by 39%, with no sign wrong, in the 14 that gave a value. Most of the measurements are of films or were read off figures, and three doubtful ones were left out. Other studies of three of our worst misses, which we looked for only afterwards, differ from those used by up to tenfold and lie nearer to ours, so these figures may overstate our errors up to twofold."], "members": [{"member": "Al3Ti (I4/mmm)", "note": "In HSE06 the program warned of a possible lower state, with a gap or unpaired spins, though true metals can get that warning too. None was searched for. For a field along at least one axis, the Hall coefficient's sign depends on the scattering.", "r²SCAN": 2.23, "PBEsol": 2.22, "LAK": 2.23, "HSE06": 2.26}, {"member": "Al2Ti (Cmmm)", "note": "In HSE06 the program warned of a possible lower state, with a gap or unpaired spins, though true metals can get that warning too. None was searched for. In r²SCAN its bands' parts of the mean Hall coefficient for equal paths nearly cancel, so unequal scattering could change even its sign.", "r²SCAN": -0.227, "PBEsol": -1.14, "LAK": -0.103, "HSE06": 3.04}, {"member": "TiAl2 (I4_1/amd)", "note": "In HSE06 the program warned of a possible lower state, with a gap or unpaired spins, though true metals can get that warning too. None was searched for. In r²SCAN its bands' parts of the mean Hall coefficient for equal paths nearly cancel, so unequal scattering could change even its sign. In r²SCAN its ρλ differs 2.1-fold between directions, so a polycrystal's Hall coefficient can lie far from this mean.", "r²SCAN": -1.53, "PBEsol": -2.04, "LAK": -1.52, "HSE06": -1.09}, {"member": "TiAl (P4/mmm)", "note": "For a field along at least one axis, the Hall coefficient's sign depends on the scattering. In r²SCAN its bands' parts of the mean Hall coefficient for equal paths nearly cancel, so unequal scattering could change even its sign.", "r²SCAN": -0.115, "PBEsol": -0.012, "LAK": -0.125, "HSE06": -0.333}, {"member": "Ti3Al (P6_3/mmc)"}]}, {"quantity": "the mean weak-field Hall coefficient at 295 K, for equal relaxation times, in 1e-10 m³/C", "methods_and_checks": ["Plane-wave PAW DFT, on perfect crystals at zero pressure, some of which may really be disordered, or stable only at another pressure or temperature. The main method is r²SCAN. Every method takes the main one's 0 K lattice. The transport is semiclassical, and the scattering isn't calculated: all states are assumed to have equal times. The mean is a third of the Hall tensor's trace, and is negative for electrons. Our Hall coefficients missed their lab check, which was fixed beforehand for equal paths. In 15 nonmagnetic compounds at room temperature, two of them silicides and none an aluminide, the main method's differed from the measured ones by a median 59%, with one sign wrong, and 5 of 14 elements' signs were wrong too. For equal times the compounds' differed by 57%, with no sign wrong. With the phonons' own scattering they differed by 39%, with no sign wrong, in the 14 that gave a value. Most of the measurements are of films or were read off figures, and three doubtful ones were left out. Other studies of three of our worst misses, which we looked for only afterwards, differ from those used by up to tenfold and lie nearer to ours, so these figures may overstate our errors up to twofold."], "members": [{"member": "Al3Ti (I4/mmm)", "note": "In HSE06 the program warned of a possible lower state, with a gap or unpaired spins, though true metals can get that warning too. None was searched for. For a field along at least one axis, the Hall coefficient's sign depends on the scattering.", "r²SCAN": 0.3, "PBEsol": 0.244, "LAK": 0.325, "HSE06": 0.276}, {"member": "Al2Ti (Cmmm)", "note": "In HSE06 the program warned of a possible lower state, with a gap or unpaired spins, though true metals can get that warning too. None was searched for. In r²SCAN its bands' parts of the mean Hall coefficient for equal paths nearly cancel, so unequal scattering could change even its sign.", "r²SCAN": -2.6, "PBEsol": -3.19, "LAK": -2.55, "HSE06": -0.398}, {"member": "TiAl2 (I4_1/amd)", "note": "In HSE06 the program warned of a possible lower state, with a gap or unpaired spins, though true metals can get that warning too. None was searched for. In r²SCAN its bands' parts of the mean Hall coefficient for equal paths nearly cancel, so unequal scattering could change even its sign. In r²SCAN its ρλ differs 2.1-fold between directions, so a polycrystal's Hall coefficient can lie far from this mean.", "r²SCAN": -2.1, "PBEsol": -2.46, "LAK": -2.18, "HSE06": -1.81}, {"member": "TiAl (P4/mmm)", "note": "For a field along at least one axis, the Hall coefficient's sign depends on the scattering. In r²SCAN its bands' parts of the mean Hall coefficient for equal paths nearly cancel, so unequal scattering could change even its sign.", "r²SCAN": -0.954, "PBEsol": -1.06, "LAK": -0.887, "HSE06": -0.594}, {"member": "Ti3Al (P6_3/mmc)"}]}, {"quantity": "the mean weak-field Hall coefficient at 295 K, for the phonons' own scattering, in 1e-10 m³/C", "methods_and_checks": ["Plane-wave PAW DFT, on perfect crystals at zero pressure, some of which may really be disordered, or stable only at another pressure or temperature. The main method is r²SCAN. The linearised Boltzmann equation was solved at 295 K, at each functional's own 0 K lattice and without spin–orbit coupling, with harmonic phonons and their couplings from density-functional perturbation theory. It leaves out thermal expansion, anharmonicity, defects and all other scattering. The mean is a third of the Hall tensor's trace, and is negative for electrons. Our Hall coefficients missed their lab check, which was fixed beforehand for equal paths. In 15 nonmagnetic compounds at room temperature, two of them silicides and none an aluminide, the main method's differed from the measured ones by a median 59%, with one sign wrong, and 5 of 14 elements' signs were wrong too. For equal times the compounds' differed by 57%, with no sign wrong. With the phonons' own scattering they differed by 39%, with no sign wrong, in the 14 that gave a value. Most of the measurements are of films or were read off figures, and three doubtful ones were left out. Other studies of three of our worst misses, which we looked for only afterwards, differ from those used by up to tenfold and lie nearer to ours, so these figures may overstate our errors up to twofold."], "members": [{"member": "Al3Ti (I4/mmm)", "note": "In HSE06 the program warned of a possible lower state, with a gap or unpaired spins, though true metals can get that warning too. None was searched for.", "r²SCAN": 0.87, "PBEsol": 0.771, "RPBE": 0.926}, {"member": "Al2Ti (Cmmm)", "note": "In HSE06 the program warned of a possible lower state, with a gap or unpaired spins, though true metals can get that warning too. None was searched for.", "r²SCAN": -2.38}, {"member": "TiAl (P4/mmm)", "r²SCAN": -1.08, "PBEsol": -0.881, "RPBE": -0.954}, {"member": "Ti3Al (P6_3/mmc)"}]}, {"quantity": "the transverse magnetoresistance at 295 K, in 10 T and for a path of 10 nm, in %", "methods_and_checks": ["Plane-wave PAW DFT, on perfect crystals at zero pressure, some of which may really be disordered, or stable only at another pressure or temperature. The main method is r²SCAN. Every method takes the main one's 0 K lattice. The transport is semiclassical, and the scattering isn't calculated: all states are assumed to have equal paths. It's a mean over three axes at right angles, and has no lab check."], "members": [{"member": "Al3Ti (I4/mmm)", "note": "In HSE06 the program warned of a possible lower state, with a gap or unpaired spins, though true metals can get that warning too. None was searched for.", "r²SCAN": 0.54, "PBEsol": 0.55, "LAK": 0.54, "HSE06": 0.51}, {"member": "Al2Ti (Cmmm)", "note": "In HSE06 the program warned of a possible lower state, with a gap or unpaired spins, though true metals can get that warning too. None was searched for.", "r²SCAN": 2.6, "PBEsol": 2.6, "LAK": 2.5, "HSE06": 2.3}, {"member": "TiAl2 (I4_1/amd)", "note": "In HSE06 the program warned of a possible lower state, with a gap or unpaired spins, though true metals can get that warning too. None was searched for.", "r²SCAN": 2.1, "PBEsol": 2.2, "LAK": 2.1, "HSE06": 2.2}, {"member": "TiAl (P4/mmm)", "r²SCAN": 0.65, "PBEsol": 0.68, "LAK": 0.63, "HSE06": 0.61}, {"member": "Ti3Al (P6_3/mmc)"}]}]}